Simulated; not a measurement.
{"material": "amorphous SrO on Ga₂AsSb", "family": "amorphous insulators on silicon, germanium and other cubic channels", "design": {"channel": "Ga2AsSb", "host": "Sr", "guest": null, "share": 0.4, "nitrogen": 0}, "what": "one periodic stack of amorphous SrO and Ga₂AsSb(001), with two interfaces", "formula": "Ga48Sr69As20O81Sb20", "method": "A stack is periodic, with two abrupt interfaces on Ga₂AsSb(001), and has no native oxide, interlayer, hydrogen or fixed charge. Both of the channel's faces end in Ga. The insulator has just enough extra anions to take the electrons of the faces' cut bonds. The channel is an unstrained, ordered cell of eight atoms, and not a random alloy. The insulator was melted and quenched between the faces by the learned potential PET-MAD, with every mass set to 25 u, under restraints that keep the channel whole, its back bonds free of anions, the anions apart and the film unpolarised. Then r²SCAN relaxed it for up to about eight steps at one k-point, with the channel's inner planes held, and lined up the two sides by the potentials at their atoms. The insulator's edges are medians over 6 cells of the glass alone, which PET-MAD quenched and r²SCAN relaxed. They are from PBE0 with 1/ε∞ of exact exchange, in one snapshot of PET-MAD's zero-point and 300 K vibrations. The channel's edges are HSE06's at r²SCAN's lattice, with the valence edge raised as spin–orbit coupling raises r²SCAN's. The code is our DFT code, but for the channel's lattice and spin–orbit shift and the glass's ε∞, which are VASP's.", "check_against_measurements": {"summary": "This method failed its check, against internal photoemission from one group on 12 channels and photoemission from seven groups on silicon. Between channels, a change in the insulator's conduction edge over the channel's valence edge was 0.68 eV off (root mean square), where 0.5 was allowed and predicting no change gives 0.70. A change of insulator was 0.69 eV off for electrons, against 0.64, and 0.87 for holes, against 0.92. Without silica, both were about twice as far off as predicting no change. Against internal photoemission, the conduction edges of insulators other than silica lay 0.5 eV too low on silicon, on average, and 0.5 eV too high on germanium. Barriers for holes were 0.7 eV too high on average, and Al₂O₃'s and HfO₂'s on silicon 0.9 to 2.3 eV too high. Nine of the alloy channels weren't compared, SiGe among them. The channel's gap, which the barrier for electrons subtracts, is unchecked, as are the density, the permittivity and the bonds.", "properties": {}}, "caveats": ["The potential feels no long-range field, and it sets where the ions near the interface end up, and so the interface's dipole. Melting eight pairs again in r²SCAN moved their mean barriers by up to 0.7 eV, and the standard errors leave that out.", "A stack has a gap if r²SCAN gives it over 0.3 eV at its one k-point. The others are averaged in, and the mean is unsound if they are the majority.", "By our own rule, a cell is partly crystallised if its cations' strongest Bragg peak is over half a perfect crystal's. Glassy ones have 0.15 to 0.4 of it, and some lie between.", "The hybrid's gaps of these glasses can miss those of real films by about 2 eV either way. Silica's is 9.9 eV against a measured 8.9 (Afanas'ev and Stesmans, 2000)."], "this_stack": {"electron_barrier_ev": 1.378, "hole_barrier_ev": 2.342, "r2scan_gap_at_one_k_point_ev": 1.288}, "mean_of_all_stacks": {"electron_barrier_ev": 1.545, "hole_barrier_ev": 2.175, "percent_with_a_gap": 100.0}, "partly_crystallised": false, "strongest_bragg_peak_of_the_cations": 0.203, "mean_atom_of_the_channel_faces": {"bonds_to_insulator_anions": 2.0, "bonds_to_insulator_cations": 0.0, "bonds_along_the_face": 0.0, "share_with_under_four_bonds": 0.062}, "largest_force_left_ev_angstrom": 0.144, "quench_ps": 13.8, "structure_from_learned_potential": {"lattice_angstrom": [[11.814, 0.0, 0.0], [0.0, 11.814, 0.0], [0.0, 0.0, 38.683]], "sites_fractional": [["Ga", 0.0078, 0.9577, 0.3862], ["Ga", 0.2897, 0.2897, 0.38], ["Ga", 0.0608, 0.5105, 0.3865], ["Ga", 0.2289, 0.7412, 0.3807], ["Ga", 0.5512, 0.0199, 0.3845], ["Ga", 0.7543, 0.2375, 0.3824], ["Ga", 0.508, 0.49, 0.3798], ["Ga", 0.781, 0.7793, 0.3878], ["As", 0.1435, 0.3817, 0.3429], ["Sb", 0.3892, 0.1231, 0.3456], ["As", 0.1274, 0.8699, 0.3419], ["Sb", 0.3858, 0.6331, 0.3442], ["As", 0.6362, 0.3705, 0.3425], ["Sb", 0.8984, 0.1196, 0.3466], ["As", 0.6431, 0.8776, 0.3455], ["Sb", 0.8863, 0.6213, 0.3485], ["Ga", 0.0161, 0.2548, 0.3062], ["Ga", 0.2457, 0.0042, 0.3062], ["Ga", 0.0071, 0.7466, 0.3055], ["Ga", 0.2508, 0.5088, 0.3048], ["Ga", 0.514, 0.2508, 0.3051], ["Ga", 0.7498, 0.0077, 0.3064], ["Ga", 0.5182, 0.7573, 0.3059], ["Ga", 0.7465, 0.5049, 0.3066], ["As", 0.125, 0.125, 0.2672], ["Sb", 0.375, 0.375, 0.2672], ["As", 0.125, 0.625, 0.2672], ["Sb", 0.375, 0.875, 0.2672], ["As", 0.625, 0.125, 0.2672], ["Sb", 0.875, 0.375, 0.2672], ["As", 0.625, 0.625, 0.2672], ["Sb", 0.875, 0.875, 0.2672], ["Ga", 0.0087, 0.0, 0.229], ["Ga", 0.2413, 0.25, 0.229], ["Ga", 0.0087, 0.5, 0.229], ["Ga", 0.2413, 0.75, 0.229], ["Ga", 0.5087, 0.0, 0.229], ["Ga", 0.7413, 0.25, 0.229], ["Ga", 0.5087, 0.5, 0.229], ["Ga", 0.7413, 0.75, 0.229], ["As", 0.125, 0.375, 0.1909], ["Sb", 0.375, 0.125, 0.1909], ["As", 0.125, 0.875, 0.1909], ["Sb", 0.375, 0.625, 0.1909], ["As", 0.625, 0.375, 0.1909], ["Sb", 0.875, 0.125, 0.1909], ["As", 0.625, 0.875, 0.1909], ["Sb", 0.875, 0.625, 0.1909], ["Ga", 0.0087, 0.25, 0.1527], ["Ga", 0.2413, 0.0, 0.1527], ["Ga", 0.0087, 0.75, 0.1527], ["Ga", 0.2413, 0.5, 0.1527], ["Ga", 0.5087, 0.25, 0.1527], ["Ga", 0.7413, 0.0, 0.1527], ["Ga", 0.5087, 0.75, 0.1527], ["Ga", 0.7413, 0.5, 0.1527], ["As", 0.125, 0.125, 0.1145], ["Sb", 0.375, 0.375, 0.1145], ["As", 0.125, 0.625, 0.1145], ["Sb", 0.375, 0.875, 0.1145], ["As", 0.625, 0.125, 0.1145], ["Sb", 0.875, 0.375, 0.1145], ["As", 0.625, 0.625, 0.1145], ["Sb", 0.875, 0.875, 0.1145], ["Ga", 0.0045, 0.0048, 0.0756], ["Ga", 0.2375, 0.2502, 0.0764], ["Ga", 0.0054, 0.5035, 0.0744], ["Ga", 0.2344, 0.7551, 0.0763], ["Ga", 0.5089, 0.0029, 0.0752], ["Ga", 0.7374, 0.2522, 0.0752], ["Ga", 0.5103, 0.5019, 0.0771], ["Ga", 0.7408, 0.7514, 0.0754], ["As", 0.1203, 0.3709, 0.0365], ["Sb", 0.3697, 0.1276, 0.0374], ["As", 0.119, 0.8814, 0.0364], ["Sb", 0.38, 0.6361, 0.0413], ["As", 0.6172, 0.3767, 0.037], ["Sb", 0.8713, 0.1284, 0.0357], ["As", 0.633, 0.8831, 0.0359], ["Sb", 0.8743, 0.6352, 0.034], ["Ga", 0.0168, 0.2305, 0.9935], ["Ga", 0.2181, 0.0258, 0.9985], ["Ga", 0.9831, 0.7949, 0.9929], ["Ga", 0.274, 0.4794, 0.0078], ["Ga", 0.4662, 0.281, 0.9987], ["Ga", 0.769, 0.9806, 0.9933], ["Ga", 0.5248, 0.748, 0.0013], ["Ga", 0.7173, 0.519, 0.9994], ["O", 0.4936, 0.2803, 0.4803], ["Sr", 0.022, 0.4861, 0.7039], ["Sr", 0.0974, 0.2396, 0.7841], ["O", 0.3953, 0.3915, 0.3959], ["Sr", 0.513, 0.0877, 0.4977], ["Sr", 0.0821, 0.2978, 0.8714], ["Sr", 0.5949, 0.5596, 0.5862], ["O", 0.8064, 0.5146, 0.607], ["O", 0.8986, 0.9058, 0.4966], ["Sr", 0.5498, 0.1345, 0.7619], ["O", 0.8653, 0.5694, 0.862], ["Sr", 0.8092, 0.9334, 0.6299], ["O", 0.5216, 0.9935, 0.7166], ["Sr", 0.7137, 0.3201, 0.8321], ["O", 0.0514, 0.0367, 0.78], ["Sr", 0.3282, 0.6224, 0.7331], ["Sr", 0.3419, 0.3236, 0.7331], ["O", 0.3835, 0.4938, 0.5853], ["O", 0.0772, 0.0158, 0.4237], ["Sr", 0.2609, 0.7626, 0.9659], ["Sr", 0.4871, 0.8332, 0.5994], ["O", 0.0604, 0.4555, 0.9138], ["Sr", 0.3256, 0.5982, 0.6399], ["Sr", 0.3067, 0.0633, 0.5617], ["O", 0.7181, 0.1042, 0.4977], ["O", 0.4522, 0.6972, 0.4755], ["O", 0.7134, 0.2719, 0.8953], ["Sr", 0.0968, 0.0043, 0.4892], ["O", 0.0319, 0.7708, 0.8339], ["O", 0.0653, 0.212, 0.4816], ["O", 0.5926, 0.5115, 0.4193], ["O", 0.9709, 0.5911, 0.7517], ["Sr", 0.2639, 0.6255, 0.4575], ["Sr", 0.4432, 0.4001, 0.5284], ["O", 0.6094, 0.6245, 0.9894], ["Sr", 0.3673, 0.0123, 0.6646], ["O", 0.0123, 0.4356, 0.4247], ["O", 0.8545, 0.1294, 0.6582], ["O", 0.7452, 0.8125, 0.6864], ["Sr", 0.8424, 0.0789, 0.8015], ["O", 0.7686, 0.1107, 0.7405], ["Sr", 0.4194, 0.1713, 0.8353], ["Sr", 0.2294, 0.99, 0.7477], ["Sr", 0.9104, 0.1306, 0.5356], ["O", 0.8546, 0.9721, 0.8594], ["O", 0.7159, 0.042, 0.9525], ["Sr", 0.5041, 0.7685, 0.42], ["O", 0.789, 0.0381, 0.5774], ["Sr", 0.3614, 0.8413, 0.5096], ["Sr", 0.845, 0.525, 0.5452], ["Sr", 0.632, 0.6067, 0.4774], ["Sr", 0.5073, 0.3153, 0.8998], ["O", 0.5986, 0.2884, 0.6382], ["O", 0.3544, 0.4589, 0.686], ["O", 0.8521, 0.5655, 0.4795], ["Sr", 0.7209, 0.3093, 0.4942], ["Sr", 0.853, 0.4222, 0.9058], ["Sr", 0.029, 0.772, 0.7714], ["O", 0.8148, 0.8042, 0.7785], ["Sr", 0.5578, 0.4597, 0.685], ["Sr", 0.7252, 0.8961, 0.5409], ["O", 0.749, 0.4568, 0.7815], ["O", 0.5424, 0.6275, 0.6449], ["O", 0.3473, 0.8082, 0.6584], ["O", 0.5111, 0.3536, 0.8324], ["O", 0.5068, 0.9737, 0.4279], ["Sr", 0.0537, 0.9682, 0.8434], ["O", 0.4405, 0.2213, 0.5585], ["Sr", 0.5023, 0.0063, 0.9516], ["Sr", 0.5679, 0.6183, 0.9294], ["Sr", 0.0221, 0.5325, 0.968], ["O", 0.1183, 0.6058, 0.6606], ["O", 0.2936, 0.2877, 0.8794], ["O", 0.1392, 0.6336, 0.4029], ["O", 0.0984, 0.0921, 0.8889], ["O", 0.1599, 0.762, 0.4944], ["Sr", 0.9659, 0.7409, 0.4682], ["Sr", 0.7705, 0.6289, 0.742], ["O", 0.6434, 0.1268, 0.8192], ["O", 0.4312, 0.5151, 0.9009], ["O", 0.7448, 0.4719, 0.9549], ["O", 0.0097, 0.2961, 0.732], ["Sr", 0.7392, 0.6542, 0.6478], ["Sr", 0.2692, 0.1181, 0.9173], ["Sr", 0.2923, 0.0078, 0.4247], ["Sr", 0.2719, 0.2585, 0.4785], ["Sr", 0.6794, 0.069, 0.8797], ["O", 0.5473, 0.6271, 0.7311], ["Sr", 0.9873, 0.6372, 0.6162], ["O", 0.9339, 0.2598, 0.9543], ["O", 0.7754, 0.3027, 0.4254], ["Sr", 0.812, 0.5013, 0.4221], ["O", 0.2418, 0.4576, 0.4991], ["Sr", 0.7982, 0.3397, 0.6372], ["O", 0.7135, 0.7518, 0.4296], ["Sr", 0.0608, 0.6145, 0.873], ["O", 0.0533, 0.7317, 0.9557], ["O", 0.151, 0.0191, 0.6888], ["O", 0.8925, 0.8745, 0.4054], ["O", 0.3404, 0.4735, 0.7732], ["O", 0.2953, 0.7917, 0.5664], ["Sr", 0.7251, 0.2515, 0.9609], ["O", 0.9296, 0.2668, 0.8202], ["O", 0.7981, 0.4702, 0.6894], ["Sr", 0.0855, 0.0557, 0.6237], ["O", 0.2809, 0.1264, 0.6201], ["O", 0.1185, 0.1238, 0.9759], ["Sr", 0.5483, 0.2937, 0.4249], ["Sr", 0.7726, 0.9837, 0.451], ["Sr", 0.9548, 0.0533, 0.9308], ["O", 0.881, 0.333, 0.5299], ["O", 0.2387, 0.2197, 0.4187], ["O", 0.5208, 0.2207, 0.959], ["Sr", 0.3294, 0.4587, 0.837], ["O", 0.8941, 0.9077, 0.976], ["Sr", 0.3936, 0.3034, 0.6153], ["O", 0.5147, 0.954, 0.5467], ["O", 0.4706, 0.0849, 0.8932], ["O", 0.0988, 0.0345, 0.5562], ["Sr", 0.9425, 0.4843, 0.8053], ["O", 0.4757, 0.7853, 0.9574], ["O", 0.3575, 0.3773, 0.9821], ["Sr", 0.2332, 0.5946, 0.5477], ["O", 0.6882, 0.7572, 0.5886], ["Sr", 0.8313, 0.7716, 0.8394], ["Sr", 0.7918, 0.325, 0.737], ["O", 0.0084, 0.8512, 0.622], ["O", 0.3018, 0.804, 0.4169], ["Sr", 0.9685, 0.1078, 0.7101], ["O", 0.1251, 0.4604, 0.8359], ["O", 0.2929, 0.9666, 0.9611], ["O", 0.6544, 0.127, 0.3982], ["Sr", 0.5282, 0.7887, 0.6887], ["O", 0.5583, 0.9969, 0.6344], ["O", 0.6328, 0.486, 0.5277], ["Sr", 0.0321, 0.2242, 0.4222], ["Sr", 0.0279, 0.4137, 0.4923], ["Sr", 0.6451, 0.1234, 0.6779], ["O", 0.0364, 0.6138, 0.559], ["Sr", 0.1469, 0.808, 0.6761], ["Sr", 0.0868, 0.829, 0.5589], ["O", 0.2166, 0.5632, 0.972], ["O", 0.2041, 0.7907, 0.7385], ["Sr", 0.2697, 0.4355, 0.9267], ["O", 0.3047, 0.0409, 0.4885], ["Sr", 0.714, 0.9136, 0.7377], ["Sr", 0.546, 0.4699, 0.7772], ["O", 0.5565, 0.3139, 0.7329], ["O", 0.3268, 0.159, 0.7756], ["Sr", 0.6027, 0.1205, 0.5864]]}, "structure_after_r2scan": {"lattice_angstrom": [[11.814, 0.0, 0.0], [0.0, 11.814, 0.0], [0.0, 0.0, 38.683]], "sites_fractional": [["Ga", 0.9885, 0.9564, 0.3859], ["Ga", 0.2741, 0.2866, 0.379], ["Ga", 0.0421, 0.5089, 0.3853], ["Ga", 0.218, 0.739, 0.3803], ["Ga", 0.5345, 0.0156, 0.3833], ["Ga", 0.7384, 0.2339, 0.3828], ["Ga", 0.4939, 0.4842, 0.3802], ["Ga", 0.7653, 0.7779, 0.3875], ["As", 0.1324, 0.3813, 0.3421], ["Sb", 0.3788, 0.1222, 0.3446], ["As", 0.1161, 0.869, 0.3422], ["Sb", 0.3791, 0.6322, 0.3442], ["As", 0.6275, 0.369, 0.3428], ["Sb", 0.8863, 0.1197, 0.3463], ["As", 0.6338, 0.8771, 0.3448], ["Sb", 0.8767, 0.6222, 0.3484], ["Ga", 0.0118, 0.2511, 0.3062], ["Ga", 0.2393, 0.9993, 0.3062], ["Ga", 0.003, 0.7431, 0.3054], ["Ga", 0.2467, 0.5058, 0.3049], ["Ga", 0.51, 0.2473, 0.3051], ["Ga", 0.7449, 0.005, 0.3061], ["Ga", 0.5144, 0.7539, 0.3058], ["Ga", 0.7424, 0.5015, 0.3068], ["As", 0.125, 0.125, 0.2672], ["Sb", 0.375, 0.375, 0.2672], ["As", 0.125, 0.625, 0.2672], ["Sb", 0.375, 0.875, 0.2672], ["As", 0.625, 0.125, 0.2672], ["Sb", 0.875, 0.375, 0.2672], ["As", 0.625, 0.625, 0.2672], ["Sb", 0.875, 0.875, 0.2672], ["Ga", 0.0087, 0.0, 0.229], ["Ga", 0.2413, 0.25, 0.229], ["Ga", 0.0087, 0.5, 0.229], ["Ga", 0.2413, 0.75, 0.229], ["Ga", 0.5087, 0.0, 0.229], ["Ga", 0.7413, 0.25, 0.229], ["Ga", 0.5087, 0.5, 0.229], ["Ga", 0.7413, 0.75, 0.229], ["As", 0.125, 0.375, 0.1909], ["Sb", 0.375, 0.125, 0.1909], ["As", 0.125, 0.875, 0.1909], ["Sb", 0.375, 0.625, 0.1909], ["As", 0.625, 0.375, 0.1909], ["Sb", 0.875, 0.125, 0.1909], ["As", 0.625, 0.875, 0.1909], ["Sb", 0.875, 0.625, 0.1909], ["Ga", 0.0087, 0.25, 0.1527], ["Ga", 0.2413, 0.0, 0.1527], ["Ga", 0.0087, 0.75, 0.1527], ["Ga", 0.2413, 0.5, 0.1527], ["Ga", 0.5087, 0.25, 0.1527], ["Ga", 0.7413, 0.0, 0.1527], ["Ga", 0.5087, 0.75, 0.1527], ["Ga", 0.7413, 0.5, 0.1527], ["As", 0.125, 0.125, 0.1145], ["Sb", 0.375, 0.375, 0.1145], ["As", 0.125, 0.625, 0.1145], ["Sb", 0.375, 0.875, 0.1145], ["As", 0.625, 0.125, 0.1145], ["Sb", 0.875, 0.375, 0.1145], ["As", 0.625, 0.625, 0.1145], ["Sb", 0.875, 0.875, 0.1145], ["Ga", 0.0031, 0.007, 0.0761], ["Ga", 0.2351, 0.2515, 0.0763], ["Ga", 0.0095, 0.4988, 0.0741], ["Ga", 0.2363, 0.7536, 0.077], ["Ga", 0.5081, 0.0016, 0.0752], ["Ga", 0.7378, 0.2525, 0.0751], ["Ga", 0.5111, 0.5005, 0.0772], ["Ga", 0.7403, 0.75, 0.0758], ["As", 0.1176, 0.3643, 0.0349], ["Sb", 0.37, 0.1292, 0.0385], ["As", 0.1187, 0.8806, 0.0393], ["Sb", 0.3773, 0.6296, 0.041], ["As", 0.618, 0.3755, 0.0374], ["Sb", 0.8679, 0.1257, 0.0346], ["As", 0.6259, 0.8736, 0.0357], ["Sb", 0.8747, 0.6303, 0.0361], ["Ga", 0.0076, 0.2042, 0.9861], ["Ga", 0.2211, 0.0181, 0.0013], ["Ga", 0.9814, 0.7908, 0.9982], ["Ga", 0.2691, 0.4754, 0.0064], ["Ga", 0.4676, 0.2806, 0.9993], ["Ga", 0.7613, 0.971, 0.9954], ["Ga", 0.5272, 0.7287, 0.9998], ["Ga", 0.7258, 0.5102, 0.9994], ["O", 0.4619, 0.2815, 0.4803], ["Sr", 0.991, 0.4556, 0.7032], ["Sr", 0.0707, 0.1975, 0.7892], ["O", 0.3811, 0.3861, 0.3946], ["Sr", 0.4743, 0.0935, 0.5022], ["Sr", 0.0534, 0.2471, 0.8762], ["Sr", 0.5652, 0.5602, 0.5873], ["O", 0.765, 0.5062, 0.6083], ["O", 0.8585, 0.9068, 0.4965], ["Sr", 0.5142, 0.1022, 0.7628], ["O", 0.8518, 0.5238, 0.8543], ["Sr", 0.7555, 0.897, 0.6265], ["O", 0.4759, 0.9639, 0.718], ["Sr", 0.6892, 0.2781, 0.8318], ["O", 0.0198, 0.9944, 0.7787], ["Sr", 0.3031, 0.5946, 0.7363], ["Sr", 0.3016, 0.2945, 0.7358], ["O", 0.3447, 0.481, 0.5869], ["O", 0.0596, 0.0174, 0.4226], ["Sr", 0.2506, 0.7502, 0.968], ["Sr", 0.4384, 0.8215, 0.5977], ["O", 0.0442, 0.44, 0.9108], ["Sr", 0.2891, 0.5753, 0.6424], ["Sr", 0.2628, 0.0541, 0.56], ["O", 0.6787, 0.1, 0.4979], ["O", 0.4229, 0.6926, 0.4761], ["O", 0.6907, 0.2518, 0.8959], ["Sr", 0.0623, 0.0001, 0.4872], ["O", 0.0104, 0.7328, 0.8306], ["O", 0.0388, 0.2104, 0.48], ["O", 0.5723, 0.5024, 0.4209], ["O", 0.9365, 0.5577, 0.7512], ["Sr", 0.2279, 0.6269, 0.4585], ["Sr", 0.411, 0.3962, 0.5294], ["O", 0.617, 0.6105, 0.9851], ["Sr", 0.3269, 0.9943, 0.6642], ["O", 0.9912, 0.4369, 0.4237], ["O", 0.8125, 0.142, 0.6659], ["O", 0.7025, 0.7996, 0.6836], ["Sr", 0.809, 0.0318, 0.8013], ["O", 0.7284, 0.0708, 0.7425], ["Sr", 0.3988, 0.1263, 0.8376], ["Sr", 0.2032, 0.9577, 0.7475], ["Sr", 0.8695, 0.1172, 0.5365], ["O", 0.8313, 0.9266, 0.863], ["O", 0.7097, 0.021, 0.9528], ["Sr", 0.4832, 0.7634, 0.4211], ["O", 0.7433, 0.0296, 0.5786], ["Sr", 0.3246, 0.8368, 0.5085], ["Sr", 0.8103, 0.5133, 0.5459], ["Sr", 0.6009, 0.5951, 0.4785], ["Sr", 0.4835, 0.2806, 0.9012], ["O", 0.5534, 0.2615, 0.6391], ["O", 0.3123, 0.439, 0.6905], ["O", 0.818, 0.5536, 0.4802], ["Sr", 0.6906, 0.3054, 0.4945], ["Sr", 0.8394, 0.3985, 0.9026], ["Sr", 0.9956, 0.7419, 0.7685], ["O", 0.7806, 0.7711, 0.7794], ["Sr", 0.5156, 0.4286, 0.6859], ["Sr", 0.6792, 0.894, 0.539], ["O", 0.7189, 0.4057, 0.7797], ["O", 0.5079, 0.5996, 0.6474], ["O", 0.31, 0.7887, 0.6557], ["O", 0.4841, 0.3088, 0.8326], ["O", 0.4913, 0.969, 0.4267], ["Sr", 0.0277, 0.9288, 0.8413], ["O", 0.4013, 0.2114, 0.5571], ["Sr", 0.4963, 0.9908, 0.9557], ["Sr", 0.5185, 0.5886, 0.9305], ["Sr", 0.003, 0.5381, 0.9634], ["O", 0.0782, 0.5839, 0.6598], ["O", 0.2691, 0.248, 0.8839], ["O", 0.1312, 0.6259, 0.4003], ["O", 0.084, 0.0413, 0.8878], ["O", 0.1159, 0.7701, 0.4916], ["Sr", 0.9188, 0.742, 0.467], ["Sr", 0.7354, 0.5877, 0.7466], ["O", 0.6117, 0.0834, 0.8214], ["O", 0.3947, 0.4829, 0.8968], ["O", 0.7823, 0.4492, 0.9596], ["O", 0.975, 0.2716, 0.7387], ["Sr", 0.7056, 0.6169, 0.6571], ["Sr", 0.2503, 0.0751, 0.9178], ["Sr", 0.2714, 0.007, 0.4246], ["Sr", 0.2415, 0.2581, 0.478], ["Sr", 0.6633, 0.0398, 0.8817], ["O", 0.5205, 0.5979, 0.7326], ["Sr", 0.9481, 0.6262, 0.6158], ["O", 0.9337, 0.2131, 0.9443], ["O", 0.7561, 0.2952, 0.4263], ["Sr", 0.7876, 0.4969, 0.4216], ["O", 0.2093, 0.4566, 0.4997], ["Sr", 0.7538, 0.3197, 0.6359], ["O", 0.697, 0.7418, 0.4287], ["Sr", 0.0501, 0.5592, 0.8601], ["O", 0.0476, 0.7366, 0.9594], ["O", 0.1179, 0.9946, 0.6894], ["O", 0.8739, 0.8738, 0.4063], ["O", 0.3151, 0.4434, 0.7756], ["O", 0.254, 0.7807, 0.5637], ["Sr", 0.7253, 0.232, 0.9592], ["O", 0.8959, 0.2085, 0.8247], ["O", 0.758, 0.4448, 0.6903], ["Sr", 0.0458, 0.0323, 0.6224], ["O", 0.2436, 0.1074, 0.6191], ["O", 0.1266, 0.111, 0.9752], ["Sr", 0.5244, 0.2821, 0.4252], ["Sr", 0.734, 0.9908, 0.4493], ["Sr", 0.9307, 0.9994, 0.9266], ["O", 0.8488, 0.3227, 0.5306], ["O", 0.2211, 0.2186, 0.4178], ["O", 0.522, 0.2091, 0.9613], ["Sr", 0.303, 0.4048, 0.8382], ["O", 0.8873, 0.8973, 0.9807], ["Sr", 0.353, 0.2876, 0.6141], ["O", 0.4692, 0.9487, 0.5474], ["O", 0.4578, 0.0577, 0.8968], ["O", 0.0568, 0.0229, 0.556], ["Sr", 0.9166, 0.4215, 0.7984], ["O", 0.465, 0.7653, 0.9573], ["O", 0.3699, 0.3859, 0.9813], ["Sr", 0.1987, 0.5808, 0.5505], ["O", 0.6423, 0.7565, 0.586], ["Sr", 0.811, 0.7277, 0.8394], ["Sr", 0.7556, 0.2827, 0.7317], ["O", 0.9661, 0.8357, 0.6213], ["O", 0.2829, 0.8028, 0.4177], ["Sr", 0.9381, 0.0817, 0.7124], ["O", 0.0968, 0.3822, 0.8303], ["O", 0.295, 0.9489, 0.9658], ["O", 0.6399, 0.1207, 0.3976], ["Sr", 0.4886, 0.7691, 0.6863], ["O", 0.5195, 0.9725, 0.6356], ["O", 0.6008, 0.4775, 0.5291], ["Sr", 0.0129, 0.2248, 0.4207], ["Sr", 0.9946, 0.4078, 0.4926], ["Sr", 0.6076, 0.0946, 0.6792], ["O", 0.0, 0.6038, 0.5586], ["Sr", 0.1132, 0.785, 0.6755], ["Sr", 0.046, 0.8157, 0.5548], ["O", 0.2028, 0.5494, 0.97], ["O", 0.1741, 0.7599, 0.7371], ["Sr", 0.244, 0.4025, 0.9283], ["O", 0.272, 0.0384, 0.4882], ["Sr", 0.6708, 0.8753, 0.7386], ["Sr", 0.5164, 0.4291, 0.7778], ["O", 0.5159, 0.2786, 0.7322], ["O", 0.2938, 0.1275, 0.7792], ["Sr", 0.5566, 0.1046, 0.5894]]}, "definitions": "The barrier for holes is the channel's valence edge less the insulator's, and that for electrons is the insulator's conduction edge less the channel's. By our own rule, the glass's valence edge passes over one filled level for every 20 anions, which in oxides usually puts it 0.2 to 0.7 eV under the highest, and with nitrogen can put it further. Its conduction edge passes over up to as many empty levels that are spread over fewer than ten atoms.", "run_times": ["r²SCAN and HSE06 on the channel's crystal in our DFT code (8 atoms): 91 s on 16 vCPUs (AMD EPYC).", "melt, quench and vibrations of the glass with PET-MAD, 6 runs (100 atoms): 852 to 1,405 s each on 4 vCPUs (AMD EPYC, Intel Xeon).", "r²SCAN relaxation of the glass in our DFT code, 6 runs (100 atoms): 129 to 1,080 s each on 16 vCPUs (AMD EPYC, Intel Xeon).", "levels of the glass in our DFT code, once with HSE06 and twice with dielectric-dependent PBE0, 6 runs (100 atoms): 289 to 394 s each on 16 vCPUs (AMD EPYC, Intel Xeon).", "melt and quench of the insulator on the channel with PET-MAD, 10 runs (238 atoms): 481 to 1,555 s each on 16 vCPUs (AMD EPYC, Intel Xeon).", "r²SCAN relaxation of the stack in our DFT code, 10 runs (238 atoms): 378 to 1,192 s each on 16 vCPUs (AMD EPYC, Intel Xeon)."]}